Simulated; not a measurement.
{"formula": "V4Al5", "space_group": "I4/mmm", "property": "optical response and colour of a metal", "method": {"name": "r²SCAN", "program": "dft", "known_error": "In our tests on 21 metals, its reflectance near 633 nm missed the measured one by 4 percentage points in the median, but by 19 to 28 in copper, TiN and AuAl₂, and in an earlier test by 38 in VN."}, "notes": ["The spectrum is that of independent particles, without local fields or spin–orbit coupling. The free electrons' damping isn't calculated, but taken as 0.1 eV. The transitions between bands are smeared by 0.1 eV, and their lifetimes, which would smooth peaks and dips, are left out.", "A reflectance is a flat surface's at normal incidence, and the colour is that of its mirror reflection in daylight. They and ε are means over polarisations. The film is free-standing and has that mean ε, and the sunlight is AM1.5G. The sphere is far smaller than the wavelength, and a value for a range is a mean over photon energy.", "These are the figures of the magnetic order that is given, and can change much with that order. The plasma energy and colour can be far off if the moments are false.", "The lowest plasmon is taken as the first energy at which ε₁ rises through zero with an ε₂ under 2, or under 5 if that zero is sharp. The strongest peak of energy loss can lie far higher. Over 8 eV ε₁ often grazes zero, so the plasmon can be many eV wide, and another zero could have counted. Its energy hasn't been tested against measurement.", "The remaining notes are on the crystal's structure and ground state.", "r²SCAN's large moments on V made several metals' volumes over 5% too large in our tests."], "caution": "The crystal's structure or ground state is in some doubt; see the notes after the results.", "structure": {"cell": {"a": 8.567, "c": 3.613}, "sites": [["V", "8i", 0.3253, 0, 0], ["Al", "2a", 0, 0, 0], ["Al", "8h", 0.331, 0.331, 0]], "relaxed_in": "r²SCAN", "starting_structure": "a calculated one from the Alexandria database"}, "values": {"unscreened_plasma_energy_of_free_electrons_eV": 2.78, "least_unscreened_plasma_energy_over_polarisations_eV": 2.38, "polarisation_of_plasmon_and_onset": "along c", "lowest_plasmon_eV": 17.5, "interband_onset_eV": null, "reflectance_percent": {"450 nm": 55, "550 nm": 56, "633 nm": 53, "650 nm": 52}, "permittivity_at_633_nm": {"ε1": 15, "ε2": 25}, "interband_ε2": {"0.5 eV": 23, "0.75 eV": 31, "1 eV": 26, "1.25 eV": 24, "1.5 eV": 27, "2 eV": 26, "3 eV": 21, "5 eV": 11}, "colour_CIELAB": {"L*": 79, "a*": -2, "b*": 0, "C*": 2}, "sunlight_absorbed_by_an_opaque_piece_percent": 46, "daylight_through_a_10_nm_film_percent": 15, "width_of_hyperbolic_range_eV": 0.0, "absorption_of_a_small_sphere_in_water_um2_per_um3": {"400 to 700 nm": 9.7, "700 to 1350 nm": 3.6}, "mean_interband_ε2_from_800_to_2500_nm": 26}, "ground_state": {"method": "r²SCAN", "program": "dft", "energy_above_hull_meV_per_atom": 112, "magnetic_order": "antiferromagnetic"}, "notes_on_the_results": {"notes": ["The free electrons' plasma energy is 2.78 eV (2.4 across c and 3.5 along c). The plasmon is given for light polarised along c, where the crystal conducts best. That polarisation's ε₁ first rises through zero at 0.50 eV, but with an ε₂ of 34 that is too damped to count as a plasmon. The lowest zero that is sharp, or has little loss, is the plasmon at 17.50 eV.", "Up to 8 eV, the mean ε₂ of the transitions between bands has local peaks of 31 at 0.8 eV, 27 at 1.5 eV and 29 at 2.2 eV. For light polarised along c, the ε₂ of the transitions between bands is already over 1 at 0.3 eV, the lowest energy that is looked at, so no onset is given. A clear window, in which it stays under 1 just above the plasmon, is looked for only where the plasmon lies under 5 eV.", "The absorption of a small sphere of it in water has no strong, clear peak between 0.5 and 5 eV, but rises to 49 μm² per μm³ by 5 eV. The sphere's plasmon needs ε₁ near −3.5 and a small ε₂.", "From 2.52 eV to 2.76 eV, ε₁ is negative for one polarisation and positive for another, and that is the widest of several such stretches. But to count as hyperbolic it has to be larger in size than ε₂ in both, and no such range is 0.05 eV wide. Within that stretch it comes nearest at 2.64 eV, where ε is 2.3 + 25i across c and −1.8 + 22i along c.", "The remaining notes are on the crystal's structure and ground state.", "Another structure of this formula, one from Alexandria in space group C2/m, lies 43 meV per atom below the crystal.", "Only some starts reach its moments, and DFT often gives such a metal moments that the real one lacks, so this one's may not be real.", "Against the structure on which the magnetic orders were first compared, the lowest one's relaxation strains the crystal by up to 1.4% and shifts atoms by up to 0.06 Å."]}, "run_times": {"this_property": ["r²SCAN single point with independent-particle optics (9 atoms, 648 k-points, 96 bands, k·p interpolation between the k-points, spin-polarised): 60 s on 16 vCPUs (Intel Xeon)."]}}